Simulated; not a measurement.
{"formula": "BaMo4O8(PO4)2", "space_group": "I-42m", "property": "point defect", "of": {"defect": "O vacancy", "site": ["O", "8i", 0.1291, 0.1291, 0.5865]}, "method": {"name": "r²SCAN supercell at one k-point, searched from several starting structures in PBEsol, corrected for its size, and set against HSE06's band edges", "program": "VASP 6.6.1, with our DFT code for the band edges and the permittivity, and pydefect 0.10.1 for the correction", "known_error": "Seven anion vacancies' levels were 0.6 eV from measured ones on average; formation energies were 0.5 eV off for Schottky and Frenkel pairs, nearly all in halides, and a like calculation of neutral oxygen vacancies was 0.8 eV off."}, "notes": ["Charges from +2 to −2 were calculated, in a supercell of 92 atoms whose images lie 10.6 Å apart. There, at one mean-value k-point, away from Γ, VASP relaxed twelve defect structures with PBEsol, and then, with r²SCAN, the best at each charge that the defect held. A relaxation stops, often at its first step in the second functional, once it is predicted to gain under 4 meV more in the first or 8 meV in the second, and that gain is counted. One that runs out of steps may have up to 50 meV left. The size correction (after Kumagai and Oba) uses a static permittivity of 7.6 to 9.0 by axis. Of three sites it is on the one that is lowest at a charge of +2, by 0.01 and 0.52 eV in PBEsol. Its other charges were started only there, and on another site its levels may differ.", "O₂ is taken as no richer than at 1000 K and 1 bar, and all else is at 0 K.", "The remaining notes are on the crystal's structure and ground state.", "The gap in r²SCAN is typically 20 to 30% too narrow, by our tests."], "caution": "Some of these results are doubtful; see the notes after them.", "values": {"host_band_gap_eV": 3.21, "stable_charges": [2, 1, 0, -1], "transition_levels": [{"charges": "+2/+1", "above_valence_band_eV": 0.34, "below_conduction_band_eV": 2.87}, {"charges": "+1/0", "above_valence_band_eV": 1.18, "below_conduction_band_eV": 2.04}, {"charges": "0/-1", "above_valence_band_eV": 2.82, "below_conduction_band_eV": 0.39}], "formation_energy_with_fermi_level_at_valence_band_top_eV": {"+2": 0.78, "+1": 1.12, "0": 2.29, "-1": 5.11}, "formation_energy_with_fermi_level_in_mid_gap_eV": 2.29, "growth_for_these_energies": {"favours_the_defect": "most", "chemical_potentials_from_elements_at_0_K_eV": {"O": -2.25}, "in_equilibrium_with": ["solid MoO₂ from the Materials Project", "solid BaMo(PO₄)₂ from the Materials Project"]}, "opposite_growth": {"chemical_potentials_from_elements_at_0_K_eV": {"O": -1.96}, "in_equilibrium_with": ["solid Mo₄O₁₁ from OQMD", "solid BaMo₂O₄(PO₄)₂ from the Materials Project"], "adds_to_formation_energy_eV": 0.29}, "unpaired_electrons": {"+2": 0, "+1": 1, "0": 0, "-1": 1}, "capture_of_a_carrier": {"charge_before": 1, "captures": "electron", "zero_phonon_line_eV": 2.04, "relaxation_energy_eV": 0.9, "mean_phonon_energy_meV": 71, "huang_rhys_factor": 12.6, "classical_barrier_to_nonradiative_capture_eV": 0.36, "emission_peak_if_radiative_eV": 1.13, "emission_width_at_300_K_eV": 0.64}}, "structure": {"cell": {"a": 7.475, "c": 11.254}, "sites": [["Ba", "2a", 0, 0, 0], ["Mo", "8i", 0.1219, 0.1219, 0.3697], ["P", "4c", 0, 0.5, 0], ["O", "8i", 0.1291, 0.1291, 0.5865], ["O", "8i", 0.1411, 0.1411, 0.2211], ["O", "16j", 0.1144, 0.3744, 0.9222]], "relaxed_in": "r²SCAN", "starting_structure": "a measured one from the Crystallography Open Database"}, "ground_state": {"method": "r²SCAN", "program": "our DFT code", "energy_above_hull_meV_per_atom": 0, "magnetic_order": "none"}, "notes_on_the_results": {"notes": ["Aligned by the mean electrostatic potential, HSE06's valence-band top lies 0.63 eV below r²SCAN's, and its conduction-band bottom 0.26 eV above r²SCAN's, whose gap is 2.32 eV with the supercell's settings. Unless it is said below, a deep level stays put while those edges move, so its depth changes by that edge's shift.", "At a charge of +2, its 2 nearest Mo (at first 1.94 Å away) move about 0.15 Å outwards. At a charge of +1, with one unpaired electron and 80% of the atoms' spin on two Mo, its 2 nearest Mo (at first 1.94 Å away) move about 0.05 Å outwards. At a charge of 0, its 2 nearest Mo (at first 1.94 Å away) move by under 0.05 Å on average. At a charge of −1, with one unpaired electron and 89% of the atoms' spin on two Mo, its 2 nearest Mo (at first 1.94 Å away) move by under 0.05 Å on average.", "At a charge of +1 the defect can capture an electron from the conduction-band bottom, which frees 2.04 eV. The atoms then move, by 3.4 amu^½ Å in mass-weighted distance, and give 0.90 eV to phonons, so the emission peaks at 1.13 eV. Of that relaxation, 0.28 eV is the correction for the cell's size, mostly for the ions' polarisation beyond it. The motion and its forces are only those within the cell. By the forces that set off that motion, the phonons' mean energy is 71 meV, and so the Huang–Rhys factor is 13. That makes the band 0.60 eV wide at half its height in the cold, and 0.64 eV at 300 K. The two states' parabolas cross 0.36 eV up, which is the classical barrier to capture without light. Any error in HSE06's gap passes into these energies. Stiff modes rule the phonons' mean energy, so the Huang–Rhys factor is a lower bound. The electron is taken from its band's edge, though by this method it first traps itself in this crystal, by 0.57 eV, which would lower the zero-phonon line by as much. In our tests in GaN, this method's emission peaks were 0.15 to 0.9 eV too low.", "The level (+2/+1) lies inside r²SCAN's own valence band, and would leave the gap if it moved with that edge to HSE06's. By this method, the last hole at a charge of +2 is bound hardly more deeply, if at all, than one that traps itself in the perfect crystal, which gains 0.81 eV with its self-interaction avoided. So it may belong or pass to the host, and that charge may not be stable. By this method, the last electron at a charge of −1 is bound hardly more deeply, if at all, than one that traps itself in the perfect crystal, which gains 0.57 eV with its self-interaction avoided. So it may belong or pass to the host, and that charge may not be stable. In such a compound of Mo, HSE06's gap may be too wide as well as too narrow, and the levels' depths err with it. The edges' error also passes into the formation energies of charged states, and of those with a shallow or localised carrier."]}, "run_times": {"this_property": ["Our DFT code, r²SCAN single point (23 atoms, 3×3×3 k-mesh): 10 s on 4 vCPUs (AMD EPYC).", "Our DFT code, HSE06 single point with band energies (23 atoms, 3×3×3 k-mesh, bands at 5 k-points): 2.1 min on 16 vCPUs (AMD EPYC).", "Our DFT code, r²SCAN single point with band energies (23 atoms, 75 k-points, bands at 4 k-points): 17 s on 4 vCPUs (AMD EPYC).", "Our DFT code, r²SCAN DFPT Γ-point phonons, permittivity and Born charges with their ground state (23 atoms, 75 k-points, further k-points of its own for the field's response): 71 s on 16 vCPUs (AMD EPYC).", "pydefect, finite-size charge corrections, 14 runs: 2 to 3 s each on 4 vCPUs, summing to 31 s.", "Its runs, timed or not, include those on the perfect crystal, and any on an element, but not those behind its hull of competing phases."]}}